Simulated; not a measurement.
{"material": "amorphous Si₅₂Al₃₀B₁₀Ba₈ oxide", "family": "silicate glasses and oxynitrides", "design": {"base": "Si", "second": "Ba", "second_percent": 8, "third": "B", "third_percent": 10, "fourth": "Al", "fourth_percent": 30, "nitrogen": 0}, "nominal_atomic_percent": {"Al": 11.03, "B": 3.68, "Ba": 2.94, "O": 63.24, "Si": 19.12}, "method": "One cell of this glass, which learned potentials quenched from the melt and DFT then relaxed. One cell's values scatter about the glass's. Springs kept the hot anions from pairing. So fast a quench leaves more disorder than a real glass has, and the composition may really crystallise or unmix. VASP then calculated the cells in r²SCAN+rVV10 at one k-point, without spin. A cell counts as relaxed if no force is over 0.15 eV/Å. A learned potential proposes how the ions follow a strain or a field, and directions in which it slides are pinned. That can leave one cell's modulus a fifth too high. The moduli are Voigt's averages, an upper bound. Neighbours are counted within 1.32 times the cation's usual distance to its three nearest anions, and their means are over the cations. The mean bond length averages each kind of bond's median. The formation energy is from the elements' crystals and molecules, whose runs had their own cutoff and k-meshes, with no correction. The electrons' responses are plain r²SCAN's. The spectrum is of independent electrons on a finer mesh, with the empty bands raised by HSE06's shift. Tauc's line is fitted where α is 30,000 to 200,000 per cm, and no gap is given where it ends well below the cells' lowest transitions. The index is at 633 nm, from ε∞ in a finite field, with that spectrum's dispersion.", "check_against_measurements": {"summary": "Against measurements on dense films and bulk glasses of oxides and oxynitrides, this method's mean error, and its root-mean-square error in a change, were: density 1% low and 5% (45 cases); Young's modulus 18% low and 21% (29 cases); index 1% high and 3% (34 cases); dielectric constant κ 3% low and 37% (76 cases); Tauc gap 13% low and 23% (31 cases, and 1 with no value). Over amorphous materials of all sorts, they were 1% high and 2% for 50 bond lengths, and 1% high and 13% for 53 coordination numbers. No formation energy or thermal conductivity was compared.", "properties": {"density": {"bar": "met", "least_change_taken_as_resolved": "12%"}, "Young's modulus": {"bar": "missed, with an error in a change of 21% (23% among films), against a bar of 11% and 64% for predicting no change", "least_change_taken_as_resolved": "26%"}, "refractive index": {"bar": "missed, with an error in a change of 4.1% among films, against a bar of 3.5% and 19% for predicting no change", "least_change_taken_as_resolved": "7%"}, "dielectric constant κ": {"bar": "missed, with an error in a change of 37% (45% among films), against a bar of 15% and 90% for predicting no change", "least_change_taken_as_resolved": "57%"}, "Tauc gap": {"bar": "missed, with an error in a change of 23%, against a bar of 9% and 39% for predicting no change", "least_change_taken_as_resolved": "26%"}, "mean bond length": {"bar": "missed, with an error in a change of 2.7% among films, against a bar of 2% and 22% for predicting no change", "least_change_taken_as_resolved": "4%"}, "mean coordination number": {"bar": "missed, with an error in a change of 13% (15% among films), against a bar of 10% and 69% for predicting no change", "least_change_taken_as_resolved": "17%"}}}, "atoms_in_the_cell": {"Al": 10, "B": 4, "Ba": 3, "O": 62, "Si": 19}, "density_g_per_cm3": 2.846, "youngs_modulus_gpa": 79.59, "mean_coordination": 4.361, "mean_bond_length_angstrom": 1.854, "formation_energy_ev_per_atom": -3.032, "static_dielectric_constant": 5.683, "refractive_index": 1.564, "tauc_gap_ev": 6.777, "bulk_modulus_gpa": 56.106, "shear_modulus_gpa": 31.494, "electronic_dielectric_constant": 2.413, "hse06_gap_between_levels_at_gamma_ev": 5.765, "failures": [], "structure_from_the_learned_potential": {"cubic_cell_side_angstrom": 10.958, "positions_angstrom": {"Al": [[7.959, 5.524, 8.827], [5.132, 1.036, 8.166], [0.843, 7.367, 6.02], [7.188, 1.603, 3.497], [0.946, 8.066, 9.254], [9.312, 7.039, 0.134], [1.428, 8.037, 3.012], [6.413, 4.701, 2.016], [4.577, 0.328, 5.196], [10.291, 9.793, 7.125]], "B": [[3.774, 4.586, 1.258], [6.219, 6.553, 10.702], [3.906, 9.911, 1.068], [1.73, 5.283, 2.523]], "Ba": [[0.482, 1.185, 9.426], [9.814, 4.815, 3.581], [6.775, 9.511, 10.916]], "O": [[10.08, 0.074, 0.897], [6.494, 5.393, 7.95], [5.228, 7.123, 9.937], [2.365, 7.131, 9.747], [3.594, 0.284, 8.574], [9.532, 5.443, 0.873], [2.547, 4.426, 6.409], [4.096, 9.72, 10.688], [1.634, 9.736, 9.5], [6.009, 6.1, 0.946], [7.876, 1.027, 1.968], [9.01, 8.544, 1.06], [6.588, 0.13, 8.794], [0.426, 8.349, 7.467], [4.908, 2.5, 9.116], [10.468, 7.561, 9.983], [0.312, 8.275, 4.512], [2.478, 3.709, 9.046], [8.656, 7.618, 3.934], [0.995, 2.101, 4.785], [8.407, 1.121, 10.233], [1.8, 1.946, 2.262], [9.229, 5.978, 7.771], [4.873, 9.414, 1.902], [4.146, 4.196, 0.011], [3.895, 8.657, 8.389], [7.427, 3.804, 0.934], [4.616, 4.348, 2.325], [4.824, 9.662, 4.662], [3.132, 8.126, 3.239], [10.89, 5.878, 5.82], [5.887, 7.662, 3.527], [3.873, 6.022, 7.971], [1.771, 2.083, 7.249], [9.742, 2.735, 0.764], [7.595, 6.742, 10.192], [7.172, 6.362, 5.601], [0.621, 8.979, 1.798], [3.549, 2.781, 4.075], [2.884, 10.716, 1.479], [0.403, 0.115, 6.619], [7.402, 5.589, 3.151], [8.709, 4.172, 9.637], [0.305, 4.193, 7.85], [8.231, 1.887, 7.578], [9.622, 9.919, 3.234], [2.754, 1.891, 10.747], [9.291, 10.545, 8.395], [2.555, 5.145, 1.451], [2.524, 6.98, 5.884], [0.984, 6.372, 2.724], [5.394, 1.045, 6.502], [6.796, 3.683, 6.042], [5.471, 1.151, 3.821], [1.456, 4.234, 3.389], [4.83, 5.426, 5.708], [4.419, 1.908, 1.69], [9.25, 9.321, 5.847], [2.823, 0.38, 5.391], [9.357, 3.797, 6.139], [8.239, 1.816, 4.852], [6.414, 3.183, 3.167]], "Si": [[8.094, 2.724, 6.174], [3.437, 5.791, 6.437], [1.809, 3.66, 7.591], [8.957, 1.287, 0.811], [6.311, 5.205, 6.375], [4.622, 8.703, 3.436], [8.1, 0.678, 8.657], [8.834, 4.082, 0.265], [10.11, 9.586, 1.705], [1.985, 2.726, 3.68], [3.675, 3.06, 9.923], [2.962, 1.362, 1.311], [10.152, 4.991, 6.956], [3.238, 9.868, 9.243], [1.526, 1.061, 5.976], [7.188, 6.878, 4.068], [3.823, 7.171, 9.074], [9.649, 8.813, 4.413], [4.866, 2.624, 3.108]]}}, "structure_relaxed_by_dft": {"cubic_cell_side_angstrom": 10.951, "positions_angstrom": {"Al": [[7.952, 5.542, 8.824], [5.136, 1.034, 8.159], [0.854, 7.373, 6.008], [7.188, 1.599, 3.503], [0.936, 8.056, 9.25], [9.299, 7.043, 0.147], [1.418, 8.043, 3.009], [6.414, 4.688, 2.02], [4.582, 0.327, 5.198], [10.279, 9.771, 7.127]], "B": [[3.772, 4.599, 1.262], [6.2, 6.542, 10.706], [3.896, 9.891, 1.061], [1.722, 5.3, 2.531]], "Ba": [[0.49, 1.171, 9.435], [9.798, 4.791, 3.581], [6.769, 9.521, 10.904]], "O": [[10.07, 0.078, 0.892], [6.487, 5.406, 7.948], [5.211, 7.109, 9.934], [2.349, 7.114, 9.736], [3.598, 0.281, 8.564], [9.522, 5.446, 0.881], [2.55, 4.403, 6.386], [4.09, 9.7, 10.671], [1.631, 9.721, 9.486], [5.984, 6.077, 0.955], [7.87, 1.03, 1.969], [8.988, 8.543, 1.073], [6.583, 0.123, 8.783], [0.423, 8.332, 7.463], [4.929, 2.487, 9.125], [10.446, 7.572, 9.985], [0.317, 8.292, 4.513], [2.494, 3.689, 9.025], [8.668, 7.605, 3.92], [0.988, 2.086, 4.775], [8.398, 1.128, 10.223], [1.802, 1.947, 2.254], [9.213, 5.993, 7.759], [4.868, 9.398, 1.898], [4.123, 4.193, 0.014], [3.88, 8.635, 8.365], [7.426, 3.793, 0.93], [4.62, 4.329, 2.323], [4.82, 9.655, 4.658], [3.125, 8.114, 3.231], [10.885, 5.89, 5.808], [5.889, 7.657, 3.523], [3.859, 5.997, 7.965], [1.731, 2.078, 7.24], [9.745, 2.738, 0.757], [7.585, 6.74, 10.204], [7.173, 6.372, 5.599], [0.614, 8.98, 1.792], [3.545, 2.778, 4.07], [2.878, 10.699, 1.476], [0.401, 0.085, 6.599], [7.398, 5.58, 3.152], [8.701, 4.181, 9.624], [0.321, 4.234, 7.857], [8.231, 1.891, 7.575], [9.605, 9.927, 3.242], [2.764, 1.882, 10.736], [9.292, 10.541, 8.395], [2.573, 5.193, 1.476], [2.53, 6.97, 5.874], [0.958, 6.379, 2.744], [5.394, 1.063, 6.496], [6.813, 3.695, 6.038], [5.474, 1.145, 3.823], [1.449, 4.232, 3.379], [4.834, 5.415, 5.7], [4.425, 1.884, 1.691], [9.227, 9.301, 5.854], [2.83, 0.38, 5.396], [9.375, 3.797, 6.148], [8.255, 1.828, 4.844], [6.421, 3.179, 3.167]], "Si": [[8.107, 2.73, 6.172], [3.437, 5.773, 6.424], [1.806, 3.655, 7.579], [8.948, 1.294, 0.809], [6.315, 5.212, 6.37], [4.618, 8.69, 3.432], [8.096, 0.678, 8.648], [8.834, 4.085, 0.261], [10.092, 9.588, 1.711], [1.979, 2.727, 3.676], [3.683, 3.049, 9.916], [2.963, 1.352, 1.309], [10.151, 5.01, 6.953], [3.236, 9.853, 9.225], [1.516, 1.047, 5.968], [7.193, 6.877, 4.061], [3.811, 7.151, 9.066], [9.643, 8.811, 4.415], [4.869, 2.618, 3.106]]}}, "run_times": ["melt and quench on the learned potential PET-MAD-S 1.6 (with VASP's single points, to correct its pressure), 6 runs (98 to 103 atoms): 4,525 to 13,318 s each on 4 vCPUs (AMD EPYC, Intel Xeon).", "r²SCAN+rVV10 relaxation in VASP, 6 runs (98 to 103 atoms): 384 to 1,438 s each on 16 vCPUs (AMD EPYC).", "r²SCAN response to a field in VASP, 4 runs (98 to 103 atoms): 1,039 to 2,232 s each on 16 vCPUs (AMD EPYC, Intel Xeon).", "r²SCAN+rVV10 force constants in VASP, 4 runs (98 to 103 atoms): 396 to 700 s each on 16 vCPUs (AMD EPYC, Intel Xeon).", "r²SCAN+rVV10 elastic constants in VASP, 6 runs (98 to 103 atoms): 959 to 1,505 s each on 16 vCPUs (AMD EPYC, Intel Xeon).", "HSE06 levels in VASP, 4 runs (98 to 103 atoms): 133 to 305 s each on 16 vCPUs (AMD EPYC, Intel Xeon).", "r²SCAN optical spectrum in VASP, 4 runs (98 to 103 atoms): 507 to 949 s each on 16 vCPUs (AMD EPYC, Intel Xeon).", "r²SCAN response to a field in VASP (again, by damped steps, as the Born charges had missed their sum rule), 2 runs (98 to 103 atoms): 1,783 to 2,936 s each on 16 vCPUs (AMD EPYC, Intel Xeon)."]}